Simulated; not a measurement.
{"formula": "Na3SrB5O10", "space_group": "P-1", "property": "dielectric response", "method": {"name": "r²SCAN perturbation theory, at 0 K", "program": "dft", "known_error": "In our tests against measurements, in r²SCAN, electronic permittivities of main-group and closed-shell compounds were typically 4% too high (65 crystals), and static ones under 20 were 4% off (85, mostly measured at room temperature)."}, "notes": ["The indices and the reflectance, at normal incidence, hold well below the gap and above the vibrations, and the polarisability is by Clausius and Mossotti's relation. A single permittivity is a mean over directions, and the single index and the reflectance follow from the mean electronic permittivity. The principal indices are listed lowest first, and the birefringence is their spread.", "Tensors have x along a and y in the plane of a and b, and a Born tensor is that of the atom at its site's listed position, with a row for each direction of the field. An element's sites are numbered in the structure's order.", "The listed frequencies are harmonic, at Γ and transverse, with each degenerate set given once. Stability away from Γ wasn't calculated.", "The remaining notes are on the crystal's structure and ground state.", "The gap in r²SCAN is typically 20 to 30% too narrow, by our tests."], "values": {"static_permittivity": 7.31, "electronic_permittivity": 2.42, "ionic_permittivity": 4.89, "refractive_index": 1.56, "principal_refractive_indices": [1.537, 1.55, 1.581], "birefringence": 0.044, "reflectance_below_the_gap": 0.047, "electronic_polarisability_Å3_per_formula_unit": 17.0, "static_permittivity_tensor": [[5.74, 0.78, 0.42], [0.78, 9.91, 1.58], [0.42, 1.58, 6.29]], "electronic_permittivity_tensor": [[2.43, 0.02, 0.05], [0.02, 2.4, 0.05], [0.05, 0.05, 2.43]], "born_charges_e": [{"site": "Na1", "mean": 1.09, "tensor": [[1.12, 0.05, -0.04], [0.03, 1.04, 0.05], [0.03, 0.02, 1.11]]}, {"site": "Na2", "mean": 1.08, "tensor": [[1.17, 0.06, 0.02], [0.03, 1.05, -0.07], [-0.05, -0.03, 1.02]]}, {"site": "Na3", "mean": 1.12, "tensor": [[1.1, 0, -0.02], [0.04, 1.13, 0.05], [0.04, 0.02, 1.11]]}, {"site": "Sr", "mean": 2.38, "tensor": [[2.34, -0.03, -0.05], [-0.09, 2.42, -0.02], [0, -0.01, 2.39]]}, {"site": "B1", "mean": 1.91, "tensor": [[1.44, -0.27, 0.81], [-0.23, 2.52, -0.09], [0.99, -0.21, 1.76]]}, {"site": "B2", "mean": 1.88, "tensor": [[2.02, 0.54, -0.18], [0.51, 1.01, 0.5], [-0.29, 0.55, 2.62]]}, {"site": "B3", "mean": 2.4, "tensor": [[2.36, 0.08, 0.46], [0.17, 2.26, 0.22], [0.41, 0.23, 2.59]]}, {"site": "B4", "mean": 1.93, "tensor": [[1.46, -0.37, 0.71], [-0.35, 2.76, 0.26], [0.72, 0.22, 1.58]]}, {"site": "B5", "mean": 2.0, "tensor": [[2.93, 0.43, -0.15], [0.57, 0.9, 0.45], [-0.31, 0.51, 2.16]]}, {"site": "O1", "mean": -1.64, "tensor": [[-1.4, 0.33, -0.22], [0.3, -1.71, 0.29], [-0.3, 0.36, -1.82]]}, {"site": "O2", "mean": -1.57, "tensor": [[-1.47, -0.08, 0.2], [-0.07, -1.13, -0.2], [0.25, -0.22, -2.12]]}, {"site": "O3", "mean": -1.56, "tensor": [[-1.3, -0.28, -0.27], [-0.24, -1.1, -0.5], [-0.13, -0.53, -2.29]]}, {"site": "O4", "mean": -1.61, "tensor": [[-1.58, 0.27, -0.77], [0.17, -1.48, -0.03], [-0.85, 0.04, -1.78]]}, {"site": "O5", "mean": -1.51, "tensor": [[-1.15, 0.44, -0.37], [0.42, -2.34, 0.22], [-0.44, 0.27, -1.03]]}, {"site": "O6", "mean": -1.53, "tensor": [[-1.94, -0.27, 0.58], [-0.3, -0.78, -0.21], [0.64, -0.28, -1.88]]}, {"site": "O7", "mean": -1.65, "tensor": [[-2.37, -0.41, 0.31], [-0.42, -1.3, 0.14], [0.31, 0.1, -1.27]]}, {"site": "O8", "mean": -1.57, "tensor": [[-1.19, -0.16, -0.49], [-0.16, -2.03, -0.53], [-0.46, -0.54, -1.49]]}, {"site": "O9", "mean": -1.55, "tensor": [[-2.14, -0.47, -0.42], [-0.54, -1.07, -0.33], [-0.41, -0.35, -1.45]]}, {"site": "O10", "mean": -1.59, "tensor": [[-1.38, 0.16, -0.11], [0.17, -2.15, -0.19], [-0.14, -0.16, -1.23]]}], "infrared_active_frequencies_cm-1": [51, 94, 106, 111, 121, 130, 136, 140, 150, 159, 172, 185, 193, 200, 212, 217, 221, 226, 236, 256, 291, 322, 368, 371, 387, 390, 419, 468, 474, 509, 564, 624, 634, 698, 708, 714, 721, 754, 760, 780, 926, 941, 946, 1024, 1037, 1068, 1187, 1208, 1237, 1323, 1403, 1440, 1475, 1514], "permittivity_that_each_adds": [1.51, 0.1, 0.12, 0.02, 0.07, 0.07, 0.02, 0.35, 0.23, 0.06, 0.23, 0.08, 0.05, 0.14, 0.1, 0.09, 0.44, 0.1, 0.09, 0.25, 0.04, 0.0, 0.0, 0.01, 0.02, 0.0, 0.03, 0.0, 0.0, 0.0, 0.0, 0.0, 0.0, 0.01, 0.01, 0.02, 0.03, 0.01, 0.0, 0.03, 0.03, 0.01, 0.0, 0.04, 0.03, 0.02, 0.06, 0.06, 0.11, 0.0, 0.05, 0.06, 0.03, 0.0], "other_optical_frequencies_cm-1": [64, 74, 90, 95, 102, 110, 121, 123, 132, 137, 140, 152, 158, 173, 179, 187, 200, 210, 213, 222, 236, 255, 261, 288, 314, 373, 376, 387, 393, 425, 469, 476, 514, 562, 624, 633, 693, 694, 735, 737, 754, 764, 783, 929, 941, 948, 1028, 1040, 1071, 1178, 1210, 1247, 1298, 1417, 1428, 1468, 1518], "highest_polar_longitudinal_frequency_cm-1": 1521}, "structure": {"cell": {"a": 7.265, "b": 7.565, "c": 9.702, "alpha": 80.89, "beta": 70.58, "gamma": 61.78}, "sites": [["Na", "2i", 0.1526, 0.4959, 0.3359], ["Na", "2i", 0.2058, 0.2822, 0.9479], ["Na", "2i", 0.2777, 0.0161, 0.6147], ["Sr", "2i", 0.213, 0.9475, 0.2751], ["B", "2i", 0.139, 0.6763, 0.5802], ["B", "2i", 0.1603, 0.7496, 0.046], ["B", "2i", 0.3032, 0.6261, 0.7865], ["B", "2i", 0.3874, 0.335, 0.636], ["B", "2i", 0.4919, 0.7713, 0.8774], ["O", "2i", 0.0127, 0.7944, 0.4981], ["O", "2i", 0.0212, 0.7781, 0.1799], ["O", "2i", 0.1579, 0.6512, 0.9376], ["O", "2i", 0.1708, 0.7504, 0.6876], ["O", "2i", 0.2341, 0.4675, 0.564], ["O", "2i", 0.3205, 0.8195, 0.0108], ["O", "2i", 0.3348, 0.1995, 0.1427], ["O", "2i", 0.4091, 0.4122, 0.7479], ["O", "2i", 0.4706, 0.6883, 0.7697], ["O", "2i", 0.4945, 0.8573, 0.3959]], "relaxed_in": "r²SCAN", "starting_structure": "a measured one from the Crystallography Open Database"}, "ground_state": {"method": "r²SCAN", "program": "dft", "energy_above_hull_meV_per_atom": 0, "magnetic_order": "none"}, "notes_on_the_results": {"notes": ["Of the 4.89 that the ions add to the mean permittivity, 1.51 comes from the vibration at 51 cm⁻¹ (kinetic energy 82% Na and 14% O) and 0.44 from that at 221 cm⁻¹ (43% Na, 36% O and 14% Sr). The polar vibrations' mean frequency, weighted by what each adds and taken over inverse squares, is 84 cm⁻¹.", "The lowest optical vibration's kinetic energy is 82% Na and 14% O, and the highest one's 72% B and 28% O.", "The structure's symmetry forbids piezoelectricity."]}, "run_times": {"this_property": ["r²SCAN DFPT Γ-point phonons, permittivity and Born charges with their ground state (38 atoms, 24 k-points, further k-points of its own for the field's response): 1.8 min on 16 vCPUs (Intel Xeon)."]}}